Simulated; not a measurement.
{"formula": "PdAl", "space_group": "R-3", "property": "orbital make-up of the electronic states", "method": {"name": "r²SCAN, with Löwdin's projections of the states", "program": "our DFT code", "known_error": "In our tests on 61 crystals, our DFT code and VASP agreed within 0.05 eV on a centre and 1 point on a share nine times in ten, but another choice of orbitals often changes a share by 10 to 60% of itself, and typically moves a centre by 0.1 eV, or by 0.3 for an early metal's d and 0.7 for a metal's p."}, "notes": ["Our DFT code projects the states on free atoms' orbitals, made orthogonal by Löwdin's method, and our own script averages over energy, so counts and shares are approximate.", "A shell's centre is the mean energy of the middle 80% of its filled states, over all its element's atoms, and its marks are the means around their 10% and 90% points. Its count includes its share of the bonds, so a formally empty shell has one too.", "Energies are from the Fermi level, and states are counted down to −12 eV, or −17 for Al 3p. A shell may have gaps between its marks, so its centre is a mean and needn't be a level. Weight in a distant band can pull a mark far out, and the centre too.", "Densities of states are of both spins, and are converged to about 5%, except beside narrow peaks and in dips. Those at the Fermi level are averaged over about 0.1 eV, so beside a steep edge they take in its tail.", "The rest of the states lies in shells that aren't named, such as most elements' outer s, or in no orbital, as between the atoms. Most metals' empty p shells aren't projected on, so their neighbours' counts and shares take in part of that weight.", "The remaining notes are on the crystal's structure and ground state.", "A real form can lie above another if it is made at high pressure or temperature. DFT can also misrank two forms, as r²SCAN puts rutile above anatase, and hcp Co above bcc."], "structure": {"cell": {"a": 15.639, "c": 5.276}, "sites": [["Pd", "3a", 0, 0, 0], ["Pd", "18f", 0.0133, 0.43, 0.3314], ["Pd", "18f", 0.0679, 0.8897, 0.3349], ["Al", "3b", 0, 0, 0.5], ["Al", "18f", 0.014, 0.4296, 0.8317], ["Al", "18f", 0.0688, 0.8889, 0.8334]], "relaxed_in": "r²SCAN", "starting_structure": "a calculated one from the Materials Project"}, "values": {"filled_shells": {"Pd 4d": {"electrons_per_atom": 9.3, "centre_eV": -4.29, "lower_mark_eV": -6.2, "upper_mark_eV": -2.6}, "Al 3p": {"electrons_per_atom": 2.1, "centre_eV": -4.45, "lower_mark_eV": -8.2, "upper_mark_eV": -1.1}}, "states_at_the_fermi_level_per_eV_per_atom": 0.21, "mean_states_per_eV_per_atom_in_ranges_from_the_fermi_level": {"−1.5 to 0 eV": 0.23, "−0.3 to 0 eV": 0.14, "0 to 0.3 eV": 0.29, "0 to 1.5 eV": 0.24}, "shares_at_the_fermi_level_percent": {"Al 3p": 48, "Pd 4d": 33, "the rest": 18}, "states_at_the_fermi_level_per_eV_per_atom_of_its_element": {"Pd 4d": 0.14, "Al 3p": 0.2}}, "ground_state": {"method": "r²SCAN", "program": "our DFT code", "energy_above_hull_meV_per_atom": 6, "magnetic_order": "none"}, "notes_on_the_results": {"notes": ["Within 1.5 eV of the Fermi level the density of states, per eV and atom and averaged over about 0.1 eV, is highest (0.38) at −1.35 eV. Within 1.5 eV of the Fermi level it is lowest (0.091) at −0.30 eV.", "The remaining notes are on the crystal's structure and ground state.", "The crystal lies 6 meV per atom above another structure of this formula, one from the Materials Project in space group P2_13."]}, "run_times": {"this_property": ["Our DFT code, r²SCAN single point with density of states (26 atoms, 7×7×7 k-mesh, 14×14×14 k-mesh for the density of states): 2.5 min on 16 vCPUs (AMD EPYC)."]}}